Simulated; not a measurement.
{"formula": "La2VN3", "space_group": "C2/c", "property": "magnetic ground state among collinear orders", "method": {"name": "r²SCAN", "program": "dft", "known_error": "On metals of V to Ni other than oxides and halides in our tests, it told rightly whether a magnet has a net moment or is an antiferromagnet in 82 of 96, made strong magnets' net moments 14% too large on average, and gave moments to 13 of 22 that have no magnetic order. Its competing phases and elements may have used any of our builds. Put on one zero, their energies agreed within 0.13 meV per atom in nine of ten, but about one magnetic run in fifty ended in another state."}, "caution": "Some of these results are doubtful; see the notes after them.", "values": {"magnetic_order": "none", "kind_of_order_is_decided_in_this_method": true, "net_moment_μB_per_formula_unit": 0.0}, "structure": {"cell": {"a": 5.434, "b": 11.089, "c": 12.153, "beta": 93.89}, "sites": [["La", "8f", 0.2246, 0.1992, 0.3504], ["La", "8f", 0.2363, 0.1101, 0.9257], ["V", "8f", 0.2116, 0.4997, 0.3266], ["N", "4e", 0, 0.3742, 0.25], ["N", "4e", 0, 0.9979, 0.25], ["N", "8f", 0.1989, 0.3361, 0.8702], ["N", "8f", 0.2421, 0.09, 0.5463]], "relaxed_in": "r²SCAN", "starting_structure": "a calculated one from the Alexandria database"}, "ground_state": {"method": "r²SCAN", "program": "dft", "energy_above_hull_meV_per_atom": 0}, "notes_on_the_results": {"notes": ["The crystal's relaxation began in space group Cmce with 24 atoms in the primitive cell, and didn't keep that symmetry.", "Learned potentials relaxed some other structures of this formula and put them higher, and DFT didn't calculate them, so one may still be lower.", "No lower state came from starting with parallel or opposed spins. The first, coarse run had moments, which died in the relaxation."]}}